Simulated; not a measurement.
{"formula": "Ba2SrPd4Sb3", "space_group": "P-4m2", "property": "optical response and colour of a metal", "method": {"name": "r²SCAN+rVV10", "program": "dft", "known_error": "In our tests on 21 metals, its reflectance near 633 nm missed the measured one by 4 percentage points in the median, but by 19 to 28 in copper, TiN and AuAl₂, and in an earlier test by 38 in VN."}, "notes": ["The spectrum is that of independent particles, without local fields or spin–orbit coupling. The free electrons' damping isn't calculated, but taken as 0.1 eV. The transitions between bands are smeared by 0.1 eV, and their lifetimes, which would smooth peaks and dips, are left out.", "A reflectance is a flat surface's at normal incidence, and the colour is that of its mirror reflection in daylight. They and ε are means over polarisations. The film is free-standing and has that mean ε, and the sunlight is AM1.5G. The sphere is far smaller than the wavelength, and a value for a range is a mean over photon energy.", "The lowest plasmon is taken as the first energy at which ε₁ rises through zero with an ε₂ under 2, or under 5 if that zero is sharp. The strongest peak of energy loss can lie far higher. Over 8 eV ε₁ often grazes zero, so the plasmon can be many eV wide, and another zero could have counted. Its energy hasn't been tested against measurement."], "structure": {"cell": {"a": 4.756, "c": 11.187}, "sites": [["Ba", "2g", 0, 0.5, 0.2711], ["Sr", "1a", 0, 0, 0], ["Pd", "1c", 0.5, 0.5, 0.5], ["Pd", "1d", 0, 0, 0.5], ["Pd", "2g", 0, 0.5, 0.8529], ["Sb", "1b", 0.5, 0.5, 0], ["Sb", "2g", 0, 0.5, 0.6169]], "relaxed_in": "r²SCAN+rVV10", "starting_structure": "a calculated one from the Alexandria database"}, "values": {"unscreened_plasma_energy_of_free_electrons_eV": 2.92, "least_unscreened_plasma_energy_over_polarisations_eV": 2.21, "polarisation_of_plasmon_and_onset": "across c", "lowest_plasmon_eV": 11.93, "interband_onset_eV": null, "reflectance_percent": {"450 nm": 38, "550 nm": 37, "633 nm": 44, "650 nm": 45}, "permittivity_at_633_nm": {"ε1": 1.6, "ε2": 9.8}, "interband_ε2": {"0.5 eV": 37, "0.75 eV": 20, "1 eV": 15, "1.25 eV": 13, "1.5 eV": 16, "2 eV": 9.3, "3 eV": 10, "5 eV": 6.9}, "colour_CIELAB": {"L*": 68, "a*": 5, "b*": 0, "C*": 5}, "sunlight_absorbed_by_an_opaque_piece_percent": 55, "daylight_through_a_10_nm_film_percent": 42, "width_of_hyperbolic_range_eV": 0.0, "absorption_of_a_small_sphere_in_water_um2_per_um3": {"400 to 700 nm": 18, "700 to 1350 nm": 7.6}, "mean_interband_ε2_from_800_to_2500_nm": 19}, "ground_state": {"method": "r²SCAN+rVV10", "program": "dft", "energy_above_hull_meV_per_atom": 56, "magnetic_order": "none"}, "notes_on_the_results": {"notes": ["The free electrons' plasma energy is 2.92 eV (3.2 across c and 2.2 along c). The plasmon is given for light polarised across c, where the crystal conducts best. That polarisation's ε₁ first rises through zero at 0.94 eV, but with an ε₂ of 11 that is too damped to count as a plasmon. The lowest zero that is sharp, or has little loss, is the plasmon at 11.93 eV.", "For light polarised across c, the ε₂ of the transitions between bands is already over 1 at 0.3 eV, the lowest energy that is looked at, so no onset is given. A clear window, in which it stays under 1 just above the plasmon, is looked for only where the plasmon lies under 5 eV.", "At 633 nm, by axis, ε is 5.1 + 10i across c and −5.4 + 8.6i along c. Depending on the polarisation, it reflects 37% across c and 57% along c, a contrast of 20 points.", "The absorption of a small sphere of it in water has no strong, clear peak between 0.5 and 5 eV, but rises to 53 μm² per μm³ by 5 eV. The sphere's plasmon needs ε₁ near −3.5 and a small ε₂.", "From 1.46 eV to 2.14 eV, ε₁ is negative for one polarisation and positive for another, and that is the widest of several such stretches. But to count as hyperbolic it has to be larger in size than ε₂ in both, and no such range is 0.05 eV wide. Within that stretch it comes nearest at 2.01 eV, where ε is 5.3 + 10i across c and −4.0 + 7.6i along c."]}, "run_times": {"this_property": ["r²SCAN+rVV10 single point with independent-particle optics (10 atoms, 256 k-points, 128-point k-mesh for the optics, 181 bands, k·p interpolation between the k-points): 2.7 min on 4 vCPUs (AMD EPYC)."]}}